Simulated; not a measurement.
{"formula": "Cu2ZnSiS4", "space_group": "I-42m", "property": "point defect", "of": {"defect": "Li on Zn's site"}, "method": {"name": "HSE06 supercell at one k-point, with the atoms held where r²SCAN left them after a search in PBEsol, and corrected for its size", "program": "VASP 6.6.1, with our DFT code for the band gap and the permittivities, and pydefect 0.10.1 for the correction"}, "notes": ["Charges from +1 to −1 were calculated, in a supercell of 48 atoms whose images lie 9.8 Å apart. There, at one mean-value k-point, away from Γ, VASP relaxed eight defect structures with PBEsol, and then, with r²SCAN, the best at each charge that the defect held. A relaxation stops, often at its first step in the second functional, once it is predicted to gain under 4 meV more in the first or 8 meV in the second, and that gain is counted. One that runs out of steps may have up to 50 meV left. The size correction (after Kumagai and Oba) uses a static permittivity of 8.4 to 9.4 by axis.", "Only the nearest neighbours are listed, so longer bonds may be left out.", "The remaining notes are on the crystal's structure and ground state.", "r²SCAN puts Cu's and Ag's filled d levels too high, so such a compound's gap is typically 0.6 to 1.1 eV too narrow, and can close."], "caution": "Some of these results are doubtful; see the notes after them.", "structure": {"cell": {"a": 5.225, "c": 10.486}, "sites": [["Cu", "4d", 0, 0.5, 0.25], ["Zn", "2a", 0, 0, 0], ["Si", "2b", 0, 0, 0.5], ["S", "8i", 0.2333, 0.2333, 0.3772]], "relaxed_in": "r²SCAN", "starting_structure": "a calculated one from the Alexandria database"}, "values": {"host_band_gap_eV": 2.54, "stable_charges": [0, -1], "transition_levels": [{"charges": "0/-1", "above_valence_band_eV": 0.15, "below_conduction_band_eV": 2.39, "kind": "shallow acceptor"}]}, "ground_state": {"method": "r²SCAN", "program": "our DFT code", "energy_above_hull_meV_per_atom": 0, "magnetic_order": "none"}, "notes_on_the_results": {"notes": ["VASP then ran HSE06 on two of the defect's structures and on the perfect cell, with the atoms held. Those are the states that were stable in r²SCAN or might become so, and the hybrid hasn't tested any other charge. The valence-band top is the perfect cell's highest level, moved by r²SCAN's step from its k-point to the true top, and the gap of 2.5 eV is HSE06's by our DFT code.", "As the Fermi level rises through the gap, the defect's charge goes from 0 to −1. (0/−1) is shallow: no deeper state of its hole was found, and a hydrogen-like model with a calculated band mass of 0.88 free-electron masses binds it by roughly 0.15 eV. No positive state was found to be stable in the gap.", "Counting from the valence-band top, the study from r²SCAN's energies, in the same gap, has (0/−1) shallow, about 0.15 eV from the valence-band top by a hydrogen-like model.", "At a charge of −1, it has 4 S at 2.40 Å, where Zn had 4 S at 2.35 Å.", "A shallow level's depth isn't the hybrid's own, since the model takes its mass and permittivity from the study in r²SCAN. HSE06 often makes so wide a gap too narrow, by a few tenths of an eV or, in the widest, by over 2 eV, so levels may lie further from one edge or both than is given, and one just inside the true gap may be missed.", "Another form of this crystal is 4 meV per atom lower, so this one may be unstable to a distortion that this supercell can't hold."], "on_the_method": {"known_error": "Only two deep acceptors' levels were checked, which were 0.06 and 0.13 eV deeper than measured."}}, "run_times": {"this_property": ["Our DFT code, r²SCAN single point (8 atoms, 75 k-points): 6 s on 4 vCPUs (AMD EPYC).", "Our DFT code, HSE06 single point with band energies (8 atoms, 75 k-points, bands at 3 k-points): 46 s on 16 vCPUs (AMD EPYC).", "Our DFT code, r²SCAN single point with band energies (8 atoms, 147 k-points, bands at 4 k-points): 6 s on 4 vCPUs (AMD EPYC).", "Our DFT code, r²SCAN DFPT Γ-point phonons, permittivity and Born charges with their ground state (8 atoms, 5×5×5 k-mesh, further k-points of its own for the field's response): 24 s on 16 vCPUs (AMD EPYC).", "pydefect, finite-size charge corrections, 11 runs: 2 s each on 4 vCPUs, summing to 22 s.", "Its runs, timed or not, include those on the perfect crystal, and the semilocal search for the defect's structures."]}}